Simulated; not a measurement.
{"formula": "HfRhSb", "space_group": "F-43m", "property": "Seebeck coefficient against doping and temperature", "of": {"carriers": "electrons"}, "method": {"name": "Boltzmann equation at a constant relaxation time, on HSE06's bands with spin–orbit coupling, as our own script fitted them to its levels and r²SCAN's", "program": "The DFT code and BoltzTraP2 26.3.1", "known_error": "In our only tests with gaps over 1 eV in r²SCAN, on three oxides and TiCoSb, whose gaps reach 2.2 eV, it fell short of all 14 measured coefficients, typically by a third."}, "notes": ["BoltzTraP2 interpolated the bands from 168 k-points that symmetry leaves distinct, and misses further points near the edges by about 3 meV.", "In an intermetallic compound of a transition metal, HSE06 can make the gap far too wide.", "Each mass is that of one parabolic band with as many electrons and the same conductivity or Seebeck coefficient.", "While one sign of carrier conducts, the coefficient depends on how the relaxation time changes with energy, and not on its length. The second set of values has scattering in proportion to the density of states, which in doped crystals missed measurements by more, nearly always falling short, and sometimes had the wrong sign.", "Doping only moves the Fermi level in the static crystal's bands, which is crude at 10²¹ per cm³. Phonon drag and polarons are left out, and whether the crystal can be so doped or so heated isn't calculated.", "The remaining notes are on the crystal's structure and ground state.", "The gap in r²SCAN is typically 20 to 30% too narrow, by our tests."], "caution": "Some of these results are doubtful; see the notes after them.", "values": {"net_doping_per_cm3": [1e+18, 1e+19, 1e+20, 1e+21], "seebeck_coefficient_microvolt_per_K": {"300 K": [-640, -442, -247, -85], "600 K": [-725, -527, -330, -146], "900 K": [-770, -576, -378, -187]}, "seebeck_coefficient_with_scattering_by_density_of_states_microvolt_per_K": {"300 K": [-598, -400, -210, -65], "600 K": [-687, -489, -294, -118], "900 K": [-726, -539, -342, -156]}, "conductivity_over_relaxation_time_1e18_per_ohm_m_s": {"300 K": [0.025, 0.25, 2.6, 27], "600 K": [0.027, 0.27, 2.7, 28], "900 K": [0.028, 0.28, 2.8, 28]}, "undoped_seebeck_coefficient_microvolt_per_K": {"900 K": 244}, "undoped_seebeck_coefficient_with_scattering_by_density_of_states_microvolt_per_K": {"900 K": 606}, "undoped_conductivity_over_relaxation_time_1e18_per_ohm_m_s": {"900 K": 0.0025}, "undoped_carriers_of_each_sign_per_cm3": {"900 K": 3.3e+16}, "fermi_level_above_the_conduction_band_bottom_eV": {"300 K": [-0.13, -0.07, 0.0, 0.12], "600 K": [-0.31, -0.19, -0.06, 0.1], "900 K": [-0.5, -0.32, -0.14, 0.08]}, "conductivity_mass_in_electron_masses": {"300 K": [1.1, 1.1, 1.1, 1.0], "600 K": [1.1, 1.1, 1.1, 1.0], "900 K": [1.0, 1.0, 1.0, 1.0]}, "seebeck_mass_in_electron_masses": {"300 K": [3.1, 3.1, 3.1, 3.0], "600 K": [3.0, 3.0, 3.0, 2.9], "900 K": [2.9, 2.9, 2.9, 2.9]}, "highest_power_factor_over_relaxation_time_1e10_W_per_m_K2_s": {"300 K": 21, "600 K": 59, "900 K": 99}, "doping_at_that_power_factor_per_cm3": {"300 K": 5e+20, "600 K": 1e+21, "900 K": 1e+21}, "seebeck_coefficient_at_that_power_factor_microvolt_per_K": {"300 K": -129, "600 K": -146, "900 K": -187}, "gap_of_these_bands_eV": 1.44}, "structure": {"cell": {"a": 6.265}, "sites": [["Hf", "4a", 0, 0, 0], ["Rh", "4c", 0.25, 0.25, 0.25], ["Sb", "4b", 0.5, 0.5, 0.5]], "relaxed_in": "r²SCAN", "starting_structure": "a calculated one from the Open Quantum Materials Database"}, "ground_state": {"method": "r²SCAN", "program": "dft", "energy_above_hull_meV_per_atom": 0, "magnetic_order": "none"}, "notes_on_the_results": {"notes": ["The bands are r²SCAN's, corrected by a fit to HSE06's own levels at 51 k-points. Near the edges the fit misses a point that is left out of it by about 2 meV, on average.", "The bands have a gap of 1.44 eV, against a gap of 1.21 eV in r²SCAN with spin–orbit coupling.", "Within 0.3 eV of their bottom, the conduction bands have minima at X (3 valleys). Valleys with a barrier of under 15 meV between them count as one.", "At 900 K and light doping, the undoped crystal's own electrons and holes shrink the second set's values, which then hang on the gap.", "The undoped values hang on the gap, and the coefficient above all on the assumption that electrons and holes have the same relaxation time. At 900 K they hold only for a perfect crystal, since a real one's defects can outnumber so few carriers. At 300 and 600 K the gap is too wide for the sums to give them.", "The highest power factor is sought among the dopings of 10¹⁷ to 10²¹ per cm³ that give the coefficient the carriers' own sign, and leave the Fermi level within 0.5 eV of the gap. At 600 and 900 K it is still rising at one of those limits.", "The remaining notes are on the crystal's structure and ground state.", "Learned potentials relaxed some other structures of this formula and put them higher, and DFT didn't calculate them, so one may still be lower."]}, "run_times": {"this_property": ["r²SCAN+SOC single point with band energies, 6 runs (3 atoms, 5×5×5 k-mesh): from 7 s (bands at 10 k-points) to 20 s (bands at 110 k-points) on 4 vCPUs, summing to 70 s.", "Gaussian-process model of a hybrid's correction to the bands, 3 runs: 1 to 2 s each on 4 vCPUs (Intel Xeon), summing to 5 s.", "HSE06+SOC single point with band energies, 2 runs (3 atoms, 5×5×5 k-mesh, light settings): 27 s (bands at 18 k-points) and 43 s (bands at 23 k-points) on 16 vCPUs (AMD EPYC).", "BoltzTraP2, band interpolation and Boltzmann transport (3 atoms, 10 bands, 168 irreducible k-points): 11 s on 4 vCPUs (Intel Xeon).", "BoltzTraP2, band interpolation and search for valleys (3 atoms, 10 bands, 168 irreducible k-points): 6 s on 4 vCPUs (Intel Xeon).", "Together these used 25 vCPU-minutes."]}}